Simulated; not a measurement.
{"formula": "CsYTe4", "space_group": "P4/nbm", "property": "refractive index and optical absorption", "method": {"name": "r²SCAN+rVV10 by independent particles, moved to HSE06's gap, without excitons, local fields, phonons or spin–orbit coupling", "program": "dft", "known_error": "In our tests on 54 crystals with direct gaps over 1.2 eV, it missed the refractive index measured below the gap by 3% on average, while Abbe numbers were about a quarter too high, and absorption near the edge was often only half the measured."}, "notes": ["Local fields, which are strong in a molecule or a molecular ion, would lower the index most along its bonds, and can halve the birefringence. If p, d or f levels of Te form a band edge, spin–orbit coupling mixes them, which can brighten a weak or forbidden transition, though not one that parity forbids."], "caution": "Some of these results are doubtful; see the notes after them.", "values": {"refractive_index_at_long_wavelengths": 2.95, "electronic_permittivity": 8.72, "refractive_index_at_589_nm": 3.99, "refractive_index_at_589_nm_by_polarisation": {"across c": 4.51, "along c": 2.66}, "birefringence_at_long_wavelengths": 0.818, "birefringence_at_589_nm": 1.855, "abbe_number": null, "onset_of_direct_absorption_at_1_per_μm_eV": 1.96, "onset_above_band_gap_eV": 1.27, "onset_of_direct_absorption_at_10_per_μm_eV": 2.03, "direct_absorption_at_589_nm_per_μm": 11, "efficiency_of_an_ideal_solar_cell_0.5_μm_thick_by_direct_absorption_percent": 5.6}, "structure": {"origin_choice": 2, "cell": {"a": 6.856, "c": 9.4}, "sites": [["Cs", "2a", 0.25, 0.25, 0], ["Y", "2b", 0.25, 0.25, 0.5], ["Te", "8m", 0.1055, 0.8945, 0.3063]], "relaxed_in": "r²SCAN+rVV10", "starting_structure": "a calculated one, made by putting other elements into a structure from the Materials Project or the Crystallography Open Database and relaxing it with the learned potential PET-OMat"}, "ground_state": {"method": "r²SCAN+rVV10", "program": "dft", "energy_above_hull_meV_per_atom": 0, "magnetic_order": "none"}, "notes_on_the_results": {"notes": ["Every transition is moved up by 0.40 eV, which makes the least direct gap 1.48 eV, as in HSE06. The band gap in HSE06 is 0.69 eV, and without phonons nothing is absorbed between the two.", "The transition across r²SCAN+rVV10's least direct gap, at Γ, is forbidden or nearly so: its Kane energy 2|p|²/m is under 0.01 eV. The first transition at that point whose mean Kane energy is 1 eV or more lies 0.73 eV higher.", "Direct absorption that is under 1 per μm, but can still matter in a thick piece, begins at the least direct gap of 1.48 eV.", "The polarisations' onsets lie close together: their spread, from where one reaches 1 per μm to where all do, is 0.02 eV.", "Up to 8 eV, the mean ε₂, smoothed by 0.1 eV, has peaks of 8.3 at 2.5 eV, 12 at 3.2 eV and 8.4 at 5.3 eV.", "Light of 589 nm lies above the direct gap, so the index there is the real part of a complex one, which we haven't tested and which can change fast with the wavelength. The mean index doesn't rise from 656 nm to 486, where it is 3.68 and 3.41, so it has no Abbe number.", "Sunlight (AM1.5G) offers 60.9 mA/cm² above the band gap of 0.69 eV, of which a film 500 nm thick on a mirror, with no reflection at its front, absorbs 16.0 by direct transitions. With only the radiative loss of a perfect absorber with that gap, a film's efficiency would be 5.6%. With so indirect a gap a real film also absorbs with a phonon's help, as silicon does, and could be far more efficient.", "Spin–orbit coupling, which is left out, narrows the least direct gap by 0.06 eV, and may move the onsets by as much.", "The onsets share the error of HSE06's gap. In our tests on 27 semiconductors to which it gave under 1 eV, HSE06 missed the measured gap by 0.2 eV on average.", "The remaining notes are on the crystal's structure and ground state.", "In r²SCAN+rVV10, a gap as narrow as this crystal's is often half the real one, or less."]}, "run_times": {"this_property": ["HSE06 single point with band energies (12 atoms, 32 k-points, bands at 1 k-point): 46 s on 16 vCPUs (Intel Xeon).", "r²SCAN+rVV10 single point with independent-particle optics (12 atoms, 72 k-points, 169 bands, k·p interpolation between the k-points): 2.4 min on 4 vCPUs (Intel Xeon).", "r²SCAN+rVV10 single point with independent-particle optics (12 atoms, 72 k-points, 1 k-point for the optics, 31 empty bands): 57 s on 4 vCPUs (Intel Xeon).", "Together these used 26 vCPU-minutes."]}}